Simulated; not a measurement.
{"step": "Si–H + HF → Si–F + H₂", "site": "a dangling bond on Si, backed by two Si and one O", "place": "0.6 Å into the Si from interface 2, the lower (001) face of Si under HfO₂", "stack": "HfO₂ on Si(001)", "series": ["a molecule that takes the H off one passivated site (at H122, a dangling bond on Si, backed by two Si and one O) in a stack of HfO₂ on Si(001), by the molecule", "the step X–H + HF → X–F + H₂ (X is the site's own atom), at the dangling bonds in a stack of HfO₂ on Si(001)"], "model": "The clean cell has 237 atoms and is 10.9 × 10.9 Å in the plane. It repeats 17 Å of Si and 14 Å of amorphous HfO₂, with no vacuum. The cell is a periodic stack of 17 Å of Si(001), at its own r²SCAN lattice in the plane, and 14 Å of amorphous HfO₂, of about 10.0 g/cm³. The channel's two faces have 24 Si–O and 4 Si–H bonds, and 2 Si–Si between their own atoms. The film has just enough oxygen to close every shell. The learned potentials NEP89 and PET-MAD melted the film and cooled it over about 160 ps, with restraints that kept the faces' chosen bonds, the layers and a small dipole, and kept it from crystallising. It was chosen from several such quenches for a clean gap and a weak field in the channel, in r²SCAN. r²SCAN made and undid 24 defects in it, to let it settle, and relaxed its atoms and its period. A real interface has many local structures, and this is only one model.", "method": "Plane-wave PAW DFT in our DFT code, with waves that fade out about a cutoff of 510 eV and end at 561, the one k-point (¼, ¼, ¼) and 0.01 eV of Gaussian smearing. A model of springs sketched routes for this step, with its possible partners and the sides from which they meet. A learned potential followed those, and proposed 2 routes. The meta-GGA r²SCAN took a single point at each one's top, and relaxed the ends of each, with all atoms free in a fixed lattice. It ran a climbing-image nudged elastic band of five inner images on 1 of them. The screened hybrid HSE06 then relaxed that route's ends and band again. The values in the double range-separated hybrid HISS are single points on HSE06's structures. The values in r²SCAN+rVV10 and the GGA RPBE are single points on r²SCAN's structures. The periodic images of each stage's fitted dipole are removed by this study's own model of layered dielectrics. Every functional's start, top and end were solved with a search for lower electronic states. This is one step at one site of one model, and another mechanism can be lower. The energies have no vibrations, tunnelling or temperature.", "known_errors": "Against 10 measured activation energies of H₂'s reaction with dangling bonds and of the H's loss, with zero-point terms, HSE06 was 0.35 eV off on average (16% of their size). That missed our marks, but beat predicting no change between like cases. The others' mean misses were: HISS 0.36 eV (17%), r²SCAN 0.39 eV (18%). At the Si and Ge of a channel, its barriers counted from H₂ in the gas were on average 0.33 eV too low (21%), and its energies to free an H atom 0.48 eV too high (18%). Some of the measured barriers count from H₂ dissolved in the oxide, which could move that first error by 0.1 eV (6%) either way. Those are all in Si, SiGe, SiC or SiO₂, and no other material's, passivant's or step's energy was checked. In 162 cases drawn at random, a wider search from another seed found a top over 0.1 eV lower in r²SCAN for 11, by up to 1.05 eV (65% of its barrier). In 124 cases, VASP's r²SCAN barrier on the same structures differed by 0.01 eV on average (0.9%). A site alone was relaxed once from the clean stack's structure, with no search for lower forms. ", "conventions": "The reaction energy is the end's less the start's. Each is this route's own local minimum, with the reactants or the products side by side, and their lowest form can lie well under it. Atoms keep their numbers in the clean stack, but for added ones and the site's own H, which follow those, and z runs across the layers. Each near atom is given in one periodic image, so a bond may cross the cell's edge. An IAO charge is an atom's charge in our DFT code's intrinsic atomic orbitals.", "bonds_in_HSE06": {"broken": ["Si4–H238", "Hf143–F239", "F239–H240"], "formed": ["Si4–F239", "H238–H240"]}, "barrier_eV": {"HSE06": 1.12, "HISS": 1.23, "r²SCAN": 1.12, "r²SCAN+rVV10": 1.13, "RPBE": 0.89}, "reverse_barrier_eV": {"HSE06": 2.33, "HISS": 2.48, "r²SCAN": 2.38, "r²SCAN+rVV10": 2.39, "RPBE": 2.17}, "reaction_energy_eV": {"HSE06": -1.21, "HISS": -1.26, "r²SCAN": -1.26, "r²SCAN+rVV10": -1.26, "RPBE": -1.27}, "eV over the neutral passivated site alone and HF in the gas": {"start": {"HSE06": 0.16, "HISS": 0.1, "r²SCAN": -0.1, "r²SCAN+rVV10": -0.28, "RPBE": 0.58}, "top": {"HSE06": 1.27, "HISS": 1.32, "r²SCAN": 1.02, "r²SCAN+rVV10": 0.86, "RPBE": 1.48}, "end": {"HSE06": -1.05, "HISS": -1.16, "r²SCAN": -1.36, "r²SCAN+rVV10": -1.53, "RPBE": -0.69}}, "eV over the neutral passivated site alone and H₂ in the gas": {"start": {"HSE06": 1.32, "HISS": 1.31, "r²SCAN": 1.28, "r²SCAN+rVV10": 1.15, "RPBE": 1.66}, "top": {"HSE06": 2.44, "HISS": 2.54, "r²SCAN": 2.4, "r²SCAN+rVV10": 2.29, "RPBE": 2.55}, "end": {"HSE06": 0.11, "HISS": 0.06, "r²SCAN": 0.02, "r²SCAN+rVV10": -0.1, "RPBE": 0.39}}, "reaction_energy_between_the_separated_parts_eV": {"HSE06": -1.17, "HISS": -1.22, "r²SCAN": -1.38, "r²SCAN+rVV10": -1.43, "RPBE": -1.07}, "agreement_of_the_functionals": {"spread_of_the_barrier": "0.34 eV, or 30% of HSE06's barrier", "all_give_the_reaction_energy_one_sign": true}, "paths": {"HSE06": {"distance_along_it_angstrom": [0.0, 2.06, 4.39, 5.76, 8.55, 11.22, 12.0], "uncorrected_energy_eV": [0.0, 1.12, -0.13, 0.03, -0.47, -1.1, -1.21], "lengths_angstrom": {"Si4–H238": [1.52, 1.68, 3.05, 2.78, 2.46, 3.59, 3.91], "Si4–F239": [3.16, 2.11, 1.61, 1.62, 1.61, 1.61, 1.61], "Hf143–F239": [2.35, 4.02, 4.13, 4.44, 4.27, 3.94, 3.91], "H238–H240": [1.31, 0.9, 0.75, 0.75, 0.74, 0.74, 0.75], "F239–H240": [0.96, 1.29, 2.07, 1.94, 2.31, 3.35, 3.25]}}, "r²SCAN": {"distance_along_it_angstrom": [0.0, 2.02, 3.72, 4.85, 7.58, 9.71, 11.78], "uncorrected_energy_eV": [0.0, 1.12, 0.05, -0.05, -0.06, -0.83, -1.26], "lengths_angstrom": {"Si4–H238": [1.53, 1.68, 2.76, 3.0, 2.49, 2.75, 3.88], "Si4–F239": [3.15, 2.12, 1.63, 1.62, 1.62, 1.61, 1.61], "Hf143–F239": [2.33, 3.97, 4.15, 4.23, 4.44, 4.02, 3.87], "H238–H240": [1.28, 0.89, 0.75, 0.75, 0.74, 0.74, 0.75], "F239–H240": [0.98, 1.3, 1.96, 2.04, 2.03, 2.58, 3.24]}}}, "hydrogen's_vibrations_in_r²SCAN": {"moving_atoms_with_all_others_held": ["H238", "H240"], "harmonic_modes_per_cm": {"start": [527, 711, 832, 1099, 1910, 2844], "top": ["604i", 341, 987, 1130, 1701, 2482], "end": [349, 407, 428, 510, 662, 4290]}, "zero_point_energy_to_add_eV": {"barrier": {"H": -0.079, "D": -0.056}, "reverse_barrier": {"H": 0.0, "D": 0.0}, "reaction_energy": {"H": -0.079, "D": -0.056}}}, "rates": {"about": "Estimates as (kT/h) exp(−barrier/kT), with any zero-point term above, and with no entropy or tunnelling. They are for atoms that already lie as at that end, so the supply of a reactant isn't in them. A barrier under 0.15 eV has none, nor has a path with no top between its ends, or an end that is held or that lies over a dip. The isotope ratio is from the harmonic partition functions of the modes above. An error of 0.1 eV is a factor of 18 at 125 °C, and of 6 at 400 °C.", "forward at 125 °C": {"log10_per_second": {"HSE06": -0.3, "HISS": -1.7, "r²SCAN": -0.3, "r²SCAN+rVV10": -0.4, "RPBE": 2.7}, "spread_in_decades": 4.4, "rate_over_that_with_D_for_every_moving_H": 2.1}, "forward at 400 °C": {"log10_per_second": {"HSE06": 5.4, "HISS": 4.5, "r²SCAN": 5.4, "r²SCAN+rVV10": 5.3, "RPBE": 7.1}, "spread_in_decades": 2.6, "rate_over_that_with_D_for_every_moving_H": 1.7}, "reverse at 125 °C": {"log10_per_second": {"HSE06": -16.6, "HISS": -18.5, "r²SCAN": -17.2, "r²SCAN+rVV10": -17.3, "RPBE": -14.5}, "spread_in_decades": 4.0, "rate_over_that_with_D_for_every_moving_H": 1.6}, "reverse at 400 °C": {"log10_per_second": {"HSE06": -4.3, "HISS": -5.4, "r²SCAN": -4.7, "r²SCAN+rVV10": -4.7, "RPBE": -3.1}, "spread_in_decades": 2.3, "rate_over_that_with_D_for_every_moving_H": 1.7}}, "electrons_in_HSE06": {"gap of Si, eV": 1.13, "start": {"iao_charges": {"H238": -0.16, "F239": -0.43, "H240": 0.43, "Si4": 0.71}}, "top": {"iao_charges": {"H238": -0.06, "F239": -0.59, "H240": 0.25, "Si4": 0.89}}, "end": {"iao_charges": {"H238": 0.04, "F239": -0.53, "H240": 0.0, "Si4": 1.11}}}, "ends_in_HSE06": {"start": [{"atom": "H238", "bonds_angstrom": {"Si4": 1.522}}, {"atom": "F239", "bonds_angstrom": {"H240": 0.964, "Hf143": 2.354}, "bond_angles_degrees": [118.7]}, {"atom": "H240", "bonds_angstrom": {"F239": 0.964}}, {"atom": "Si4", "bonds_angstrom": {"H238": 1.522, "O117": 1.619, "Si12": 2.314, "Si11": 2.325}, "bond_angles_degrees": [103.9, 105.6, 106.2, 106.7, 114.1, 118.9]}], "end": [{"atom": "H238", "bonds_angstrom": {"H240": 0.751}}, {"atom": "F239", "bonds_angstrom": {"Si4": 1.609}}, {"atom": "H240", "bonds_angstrom": {"H238": 0.751}}, {"atom": "Si4", "bonds_angstrom": {"F239": 1.609, "O117": 1.623, "Si11": 2.314, "Si12": 2.32}, "bond_angles_degrees": [102.2, 106.8, 108.8, 109.2, 110.4, 118.9]}]}, "near_atoms_in_HSE06_angstrom": {"start": {"H240": [-0.17, -0.91, -0.06], "H238": [-0.15, 0.4, -0.01], "F239": [-0.05, -1.86, 0.0], "Si4": [-0.84, 0.94, 1.23], "O117": [-1.9, 2.01, 0.66], "O181": [1.59, 1.73, -1.88], "O134": [-1.69, -1.41, -2.05], "O202": [-1.18, 1.65, -2.22], "O197": [0.82, -1.51, -2.55], "Hf179": [-0.55, -0.16, -3.14], "Si12": [0.75, 2.18, 2.37], "Si11": [-2.06, -0.66, 2.4], "O125": [2.65, -1.98, -0.37], "Si7": [2.65, -2.43, 1.18], "Hf143": [-0.37, -3.16, -1.93], "O118": [-2.13, -3.37, 0.81], "Si3": [-3.26, -2.23, 1.11], "Si10": [0.77, -3.32, 2.35], "O121": [-3.94, -1.75, -0.26], "O120": [-0.17, -4.51, -0.45], "Si2": [-0.85, -4.38, 1.01], "Si1": [-3.09, 3.13, 0.87], "Si8": [4.42, 1.02, 0.85], "O126": [4.66, 0.57, -0.68], "Hf174": [-3.68, -2.18, -2.19], "Hf213": [-2.91, 2.92, -2.5], "O119": [-3.5, 3.42, -0.66], "Si18": [-0.67, 3.53, 3.67], "Si19": [-3.46, 0.76, 3.65], "O196": [-3.84, -0.81, -3.71], "O230": [-4.82, 2.09, -2.99], "Hf165": [-4.32, 0.97, -4.64]}, "top, those over 0.1 Å from the start": {"H240": [0.0, 0.0, 0.0], "H238": [-0.57, 0.6, -0.35], "F239": [0.58, -0.65, 0.95], "O117": [-1.9, 2.0, 0.77], "Hf143": [-0.34, -3.2, -2.03], "O118": [-2.04, -3.22, 0.74], "O120": [-0.08, -4.38, -0.44]}, "end, those over 0.1 Å from the start": {"H240": [-3.15, 0.67, -1.13], "H238": [-3.89, 0.78, -1.2], "F239": [-0.14, 0.13, -0.01], "Hf143": [-0.36, -3.22, -2.02], "O118": [-2.02, -3.22, 0.77], "O120": [-0.08, -4.39, -0.43], "Si2": [-0.8, -4.29, 1.02]}}, "run_times": ["r²SCAN relaxation in our DFT code (237 atoms): 120 s on 16 vCPUs (AMD EPYC).", "r²SCAN single point with a search for lower states in our DFT code, 5 runs (237 to 239 atoms): 243 to 1,856 s each on 16 vCPUs (AMD EPYC, Intel Xeon, Intel Xeon 6975P-C).", "sketches of the reaction's routes from a model of springs: 5 s on 2 vCPUs (AMD EPYC).", "searches for saddles and their ends with a learned potential, and not DFT (239 atoms): 113 s on one shared H100.", "r²SCAN single point in our DFT code, 2 runs (239 atoms): 64 to 74 s each on 16 vCPUs (AMD EPYC, Intel Xeon).", "r²SCAN relaxation of a reaction's end in our DFT code, 5 runs (237 to 239 atoms): 155 to 526 s each on 16 vCPUs (AMD EPYC, Intel Xeon, Intel Xeon 6975P-C).", "r²SCAN elastic band in our DFT code (239 atoms): 3,481 s on 16 vCPUs (Intel Xeon).", "HSE06 relaxation in our DFT code (237 atoms): 712 s on 16 vCPUs (AMD EPYC).", "HSE06 single point with a search for lower states in our DFT code, 5 runs (237 to 239 atoms): 1,194 to 4,571 s each on 32 vCPUs (AMD EPYC, Intel Xeon).", "HSE06 relaxation of a reaction's end in our DFT code, 3 runs (237 to 239 atoms): 857 to 1,435 s each on 16 vCPUs (AMD EPYC, Intel Xeon).", "HSE06 elastic band in our DFT code (239 atoms): 5,068 s on 32 vCPUs (AMD EPYC).", "HISS single point with a search for lower states in our DFT code, 5 runs (237 to 239 atoms): 1,365 to 2,281 s each on 32 vCPUs (AMD EPYC, Intel Xeon).", "RPBE single point with a search for lower states in our DFT code, 5 runs (237 to 239 atoms): 136 to 385 s each on 16 vCPUs (AMD EPYC, Intel Xeon).", "r²SCAN+rVV10 single point with a search for lower states in our DFT code, 5 runs (237 to 239 atoms): 161 to 505 s each on 16 vCPUs (AMD EPYC, Intel Xeon).", "r²SCAN displacements of hydrogen in our DFT code, 3 runs (239 atoms): 627 to 819 s each on 16 vCPUs (Intel Xeon)."]}